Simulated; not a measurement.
{"formula": "WO3", "space_group": "P-42_1m", "property": "point defect", "of": {"defect": "Nb on W's site"}, "method": {"name": "HSE06 supercell at one k-point, with the atoms held where r²SCAN left them after a search in PBEsol, and corrected for its size", "program": "VASP 6.6.1, with our DFT code for the band gap and the permittivities, and pydefect 0.10.1 for the correction", "known_error": "Only two deep acceptors' levels were checked, which were 0.06 and 0.13 eV deeper than measured."}, "notes": ["Charges from +3 to −1 were calculated, in a supercell of 64 atoms whose images lie 10.7 Å apart. There, at one mean-value k-point, away from Γ, VASP relaxed 14 defect structures with PBEsol, and then, with r²SCAN, the best at each charge that the defect held. A relaxation stops, often at its first step in the second functional, once it is predicted to gain under 4 meV more in the first or 8 meV in the second, and that gain is counted. One that runs out of steps may have up to 50 meV left. The size correction (after Kumagai and Oba) uses a static permittivity of 11 to 32 by axis.", "The remaining notes are on the crystal's structure and ground state.", "The gap in r²SCAN is typically 20 to 30% too narrow, by our tests."], "caution": "Some of these results are doubtful; see the notes after them.", "values": {"stable_charges": null, "transition_levels": null}, "structure": {"cell": {"a": 7.563, "c": 3.901}, "sites": [["W", "4e", 0.2309, 0.7309, 0.0599], ["O", "4e", 0.2437, 0.7437, 0.5093], ["O", "8f", 0.0057, 0.2509, 0.005]], "relaxed_in": "r²SCAN", "starting_structure": "a calculated one from the Materials Project"}, "ground_state": {"method": "r²SCAN", "program": "our DFT code", "energy_above_hull_meV_per_atom": 0, "magnetic_order": "none"}, "notes_on_the_results": {"notes": ["The perfect crystal gains by a distortion that a defect or a carrier set off in another calculation, so it is probably unstable at 0 K, and these numbers are for the undistorted form.", "VASP then ran HSE06 on four of the defect's structures and on the perfect cell, with the atoms held. Those are the states that were stable in r²SCAN or might become so, and the hybrid hasn't tested any other charge. The valence-band top is the perfect cell's highest level, moved by r²SCAN's step from its k-point to the true top, and the gap of 2.5 eV is HSE06's by our DFT code. These values leave out spin–orbit coupling, which narrows the ground state's gap by 0.07 eV.", "Its levels in HSE06 aren't settled, since not every run finished soundly.", "Counting from the valence-band top, the study from r²SCAN's energies, in the same gap, has (+2/−1) unsettled at 0.79 eV. Not all of that study's levels are settled.", "These further numbers aren't settled. By HSE06's own states, at +2, +1 and −1, (+2/−1) lies 0.81 eV above the valence-band top.", "Another form of this crystal is 4 meV per atom lower, so this one may be unstable to a distortion that this supercell can't hold."]}, "run_times": {"this_property": ["Our DFT code, r²SCAN single point (16 atoms, 54 k-points): 10 s on 4 vCPUs (AMD EPYC).", "Our DFT code, HSE06 single point with band energies (16 atoms, 54 k-points, bands at 1 k-point): 31 s on 16 vCPUs (AMD EPYC).", "Our DFT code, r²SCAN single point with band energies (16 atoms, 108 k-points, bands at 4 k-points): 14 s on 4 vCPUs (AMD EPYC).", "Our DFT code, r²SCAN DFPT Γ-point phonons, permittivity and Born charges with their ground state (16 atoms, 72 k-points, further k-points of its own for the field's response): 56 s on 16 vCPUs (AMD EPYC).", "pydefect, finite-size charge corrections, 27 runs: 2 to 3 s each on 4 vCPUs (AMD EPYC), summing to 60 s.", "Its runs, timed or not, include those on the perfect crystal, and the semilocal search for the defect's structures."]}}